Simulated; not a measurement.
{"formula": "MoRu3P2", "space_group": "Pmc2_1", "property": "optical response and colour of a metal", "method": {"name": "r²SCAN", "program": "dft", "known_error": "In our tests on 21 metals, its reflectance near 633 nm missed the measured one by 4 percentage points in the median, but by 19 to 28 in copper, TiN and AuAl₂, and in an earlier test by 38 in VN."}, "notes": ["The spectrum is that of independent particles, without local fields or spin–orbit coupling. The free electrons' damping isn't calculated, but taken as 0.1 eV. The transitions between bands are smeared by 0.1 eV, and their lifetimes, which would smooth peaks and dips, are left out.", "A reflectance is a flat surface's at normal incidence, and the colour is that of its mirror reflection in daylight. They and ε are means over polarisations. The film is free-standing and has that mean ε, and the sunlight is AM1.5G. The sphere is far smaller than the wavelength, and a value for a range is a mean over photon energy.", "The lowest plasmon is taken as the first energy at which ε₁ rises through zero with an ε₂ under 2, or under 5 if that zero is sharp."], "structure": {"cell": {"a": 3.893, "b": 6.818, "c": 6.002}, "sites": [["Mo", "2a", 0, 0.0879, 0], ["Ru", "2a", 0, 0.3243, 0.3815], ["Ru", "2b", 0.5, 0.1804, 0.665], ["Ru", "2b", 0.5, 0.4055, 0.0533], ["P", "2a", 0, 0.3614, 0.7671], ["P", "2b", 0.5, 0.137, 0.2838]], "relaxed_in": "r²SCAN", "starting_structure": "a calculated one from the Alexandria database"}, "values": {"unscreened_plasma_energy_of_free_electrons_eV": 1.84, "least_unscreened_plasma_energy_over_polarisations_eV": 1.35, "polarisation_of_plasmon_and_onset": "along a", "lowest_plasmon_eV": null, "interband_onset_eV": null, "reflectance_percent": {"450 nm": 54, "550 nm": 59, "633 nm": 60, "650 nm": 59}, "permittivity_at_633_nm": {"ε1": 9.2, "ε2": 35}, "interband_ε2": {"0.5 eV": 22, "0.75 eV": 47, "1 eV": 39, "1.25 eV": 35, "1.5 eV": 40, "2 eV": 35, "3 eV": 20, "5 eV": 13}, "colour_CIELAB": {"L*": 81, "a*": -1, "b*": 4, "C*": 4}, "sunlight_absorbed_by_an_opaque_piece_percent": 41, "daylight_through_a_10_nm_film_percent": 13, "width_of_hyperbolic_range_eV": 0.0, "absorption_of_a_small_sphere_in_water_um2_per_um3": {"400 to 700 nm": 10, "700 to 1350 nm": 2.6}, "mean_interband_ε2_from_800_to_2500_nm": 38}, "ground_state": {"method": "r²SCAN", "program": "dft", "energy_above_hull_meV_per_atom": 0, "magnetic_order": "none"}, "notes_on_the_results": {"notes": ["The free electrons' plasma energy is 1.84 eV (2.2 along a, 1.4 along b and 1.9 along c). The plasmon is given for light polarised along a, where the crystal conducts best. That polarisation's ε₁ first rises through zero at 0.27 eV, but with an ε₂ of 53 that is too damped to count as a plasmon. That polarisation has no plasmon up to 24 eV.", "Up to 8 eV, the mean ε₂ of the transitions between bands has local peaks of 52 at 0.8 eV and 41 at 1.5 eV. For light polarised along a, the ε₂ of the transitions between bands is already over 1 at 0.3 eV, the lowest energy that is looked at, so no onset is given.", "The absorption of a small sphere of it in water has no strong, clear peak between 0.5 and 5 eV, but rises to 39 μm² per μm³ by 5 eV. The sphere's plasmon needs ε₁ near −3.5 and a small ε₂.", "From 5.15 eV to 6.77 eV, ε₁ is negative for one polarisation and positive for another, and that is the widest of several such stretches. But to count as hyperbolic it has to be larger in size than ε₂ in both, and no such range is 0.05 eV wide. Within that stretch it comes nearest at 6.26 eV, where ε is 1.1 + 9.1i along a, 0.72 + 9.3i along b and −1.0 + 7.9i along c."]}, "run_times": {"this_property": ["r²SCAN single point with independent-particle optics (12 atoms, 400 k-points, 200-point k-mesh for the optics, 164 bands, k·p interpolation between the k-points): 2.2 min on 4 vCPUs (AMD EPYC)."]}}